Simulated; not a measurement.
{"formula": "Ta4Co5As5", "space_group": "I-4", "property": "point defect", "of": {"defect": "Co vacancy", "site": ["Co", "8g", 0.1061, 0.7095, 0.4876]}, "method": {"name": "HSE06 supercell at one k-point, with the atoms held where r²SCAN left them after a search in PBEsol, and corrected for its size", "program": "VASP 6.6.1, with our DFT code for the band gap and the permittivities, and pydefect 0.10.1 for the correction"}, "notes": ["This method has missed carriers that trap themselves on low-spin Co in its oxides, so it may miss one on Co here, and a level near a band edge may in truth be deeper.", "HSE06 may make the gap of a non-magnetic compound of Co far too wide, as it does pyrite's by over 1 eV, so levels may lie nearer one edge or both than is given.", "The remaining notes are on the crystal's structure and ground state.", "The gap in r²SCAN is typically 20 to 30% too narrow, by our tests."], "caution": "Some of these results are doubtful; see the notes after them.", "structure": {"cell": {"a": 8.854, "c": 5.656}, "sites": [["Ta", "8g", 0.0979, 0.2003, 0.2517], ["Co", "2a", 0, 0, 0], ["Co", "8g", 0.1061, 0.7095, 0.4876], ["As", "2c", 0, 0.5, 0.25], ["As", "8g", 0.0946, 0.2124, 0.7512]], "relaxed_in": "r²SCAN", "starting_structure": "a calculated one from the Open Quantum Materials Database"}, "values": {"host_band_gap_eV": 1.89, "stable_charges": null, "transition_levels": [{"charges": "+2/+1", "above_valence_band_eV": 0.82, "below_conduction_band_eV": 1.06}, {"charges": "+1/0", "above_valence_band_eV": null, "below_conduction_band_eV": null}, {"charges": "0/-1", "above_valence_band_eV": null, "below_conduction_band_eV": null}]}, "ground_state": {"method": "r²SCAN", "program": "our DFT code", "energy_above_hull_meV_per_atom": 0, "magnetic_order": "none"}, "notes_on_the_results": {"notes": ["Charges from +3 to −3 were calculated, in a supercell of 56 atoms whose images lie 10.5 Å apart. There, at one mean-value k-point, away from Γ, VASP relaxed 18 defect structures with PBEsol, and then, with r²SCAN, the best at each charge that the defect held. A relaxation stops, often at its first step in the second functional, once it is predicted to gain under 4 meV more in the first or 8 meV in the second, and that gain is counted. One that runs out of steps may have up to 50 meV left. The size correction (after Kumagai and Oba) uses a static permittivity of 25. Of two sites it is on the one that is lowest at a charge of +1, by 0.40 eV in PBEsol. Its other charges were started only there, and on another site its levels may differ.", "VASP then ran HSE06 on four of the defect's structures and on the perfect cell, with the atoms held. Those are the states that were stable in r²SCAN or might become so, and the hybrid hasn't tested any other charge. The valence-band top is the perfect cell's highest level, moved by r²SCAN's step from its k-point to the true top, and the gap of 1.9 eV is HSE06's by our DFT code. These values leave out spin–orbit coupling, which narrows the ground state's gap by 0.02 eV.", "A carrier is widely spread in the hybrid. In so small a cell its exchange with itself and the size correction then make its level too deep, so that isn't settled.", "As the Fermi level rises through the gap, the defect's charge seems to go from +2 to +1, then 0, then −1. (+2/+1) lies 0.82 eV above the valence-band top and 1.06 eV below the conduction-band bottom. (+1/0) isn't settled, and came out 1.37 eV above the valence-band top and 0.51 eV below the conduction-band bottom. (0/−1) isn't settled, and came out 1.56 eV above the valence-band top and 0.33 eV below the conduction-band bottom.", "Counting from the valence-band top, the study from r²SCAN's energies, in the same gap, has (+1/0) at 1.50 eV; (0/−1) at 1.65 eV.", "At a charge of +1, its 3 nearest Ta (at first 2.39 Å away) move about 0.2 Å inwards, and its 4 nearest As (at first 2.39 to 2.48 Å away) move about 0.05 Å outwards. At a charge of 0, with one unpaired electron and 39% of the atoms' spin on three Co and one Ta, its 3 nearest Ta (at first 2.39 Å away) move about 0.25 Å inwards, and its 4 nearest As (at first 2.39 to 2.48 Å away) move about 0.05 Å outwards. At a charge of +2, with one unpaired electron and 59% of the atoms' spin on one Co, its 3 nearest Ta (at first 2.39 Å away) move about 0.2 Å inwards, and its 4 nearest As (at first 2.39 to 2.48 Å away) move about 0.05 Å outwards. At a charge of −1, its 3 nearest Ta (at first 2.39 Å away) move about 0.25 Å inwards, and its 4 nearest As (at first 2.39 to 2.48 Å away) move by under 0.05 Å on average.", "At a charge of +2, HSE06 leaves a force of 0.7 eV/Å, net of any in the perfect cell, on an atom, so that state might gain up to some tenths of an eV by relaxing. At a charge of 0 and −1 a carrier has a wide orbital, which in so small a cell gains up to 0.15 eV too much by exchange with itself, so it may be bound that much less.", "In r²SCAN another spin lay about as low at a charge of −1. The hybrid wasn't run with that spin, so such a charge may be more stable than it seems here."], "on_the_method": {"known_error": "This sort of defect wasn't checked systematically, but donors' levels deeper than 0.1 eV were 0.3 eV from measured ones on average, and anion vacancies' 0.5 eV."}}, "run_times": {"this_property": ["Our DFT code, r²SCAN single point (14 atoms, 45 k-points): 15 s on 4 vCPUs (AMD EPYC).", "Our DFT code, HSE06 single point with band energies (14 atoms, 81 k-points, bands at 7 k-points): 3.9 min on 16 vCPUs (AMD EPYC).", "Our DFT code, r²SCAN single point with band energies (14 atoms, 5×5×5 k-mesh, bands at 4 k-points): 26 s on 4 vCPUs (AMD EPYC).", "Our DFT code, r²SCAN DFPT Γ-point phonons, permittivity and Born charges with their ground state (14 atoms, 96 k-points, further k-points of its own for the field's response): 77 s on 16 vCPUs (AMD EPYC).", "pydefect, finite-size charge corrections, 27 runs: 2 to 4 s each on 4 vCPUs (AMD EPYC), summing to 64 s.", "Its runs, timed or not, include those on the perfect crystal, and the semilocal search for the defect's structures."]}}